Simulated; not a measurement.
{"formula": "Na3U2PuS6", "space_group": "C2/m", "property": "Bader charges", "method": {"name": "r²SCAN, with Bader's analysis of the density", "program": "our DFT code", "known_error": "In our tests on over 100 crystals, our DFT code's and VASP's mean charges of an element differed by 0.01 e in the median, and by about 0.3 e at most, in perchlorates, where our DFT code's match a calculation with all the electrons."}, "notes": ["A Bader charge is not an oxidation state: in a salt it's usually smaller, and in an alloy it also counts how the atoms share the space.", "Our own script averages the atoms' charges, and gives any maximum of the density on a bond between two like atoms of a non-metal or metalloid to those atoms.", "Electrons between the atoms, as in an electride, count as an atom's unless the density has a maximum there.", "The values leave out spin–orbit coupling.", "The remaining notes are on the crystal's structure and ground state.", "A partly filled 5f shell has several states in r²SCAN, and a calculation can end in one that is up to 0.1 eV per atom above the lowest, with another gap and another ranking of the magnetic orders.", "The ground state's moments on uranium and plutonium are the spins alone, without the orbital moments that spin–orbit coupling brings. The real moments on uranium and plutonium, and their order, may be quite different, or they may vanish.", "r²SCAN puts the filled 5f levels of uranium and plutonium too high and the empty ones too low, which can close a gap, and then makes its magnetic order unreliable.", "r²SCAN can give a metal moments that are too large, or that the real one lacks, and can choose the wrong order."], "caution": "The crystal's structure or ground state is in some doubt; see the notes after the results.", "values": {"mean_charges_e": {"Na": 0.87, "U": 1.95, "Pu": 1.71, "S": -1.37}, "mean_basin_volumes_Å3": {"Na": 9.5, "U": 21.0, "Pu": 21.0, "S": 32.5}}, "structure": {"cell": {"a": 7.046, "b": 12.185, "c": 7.077, "beta": 109.47}, "sites": [["Na", "2a", 0, 0, 0], ["Na", "4g", 0, 0.3341, 0], ["U", "4h", 0, 0.1666, 0.5], ["Pu", "2d", 0, 0.5, 0.5], ["S", "4i", 0.2424, 0, 0.7341], ["S", "8j", 0.2448, 0.3323, 0.7341]], "relaxed_in": "r²SCAN", "starting_structure": "a calculated one from the Alexandria database"}, "ground_state": {"method": "r²SCAN", "program": "our DFT code", "energy_above_hull_meV_per_atom": 0, "magnetic_order": "ferromagnetic", "kind_of_order_is_decided_in_this_method": false}, "notes_on_the_results": {"notes": ["The remaining notes are on the crystal's structure and ground state.", "The magnetic order is undecided, since the lowest states are too close to rank with confidence.", "The gap depends on the order: in r²SCAN and on the same k-points, another state, with opposed spins and no net moment, has a gap of 0.26 eV.", "The ground state's bands, in r²SCAN, touch or overlap only slightly, and that functional can close a real gap.", "Spin–orbit coupling takes the ground state's density of states at the Fermi level from 0.17 to 0.20 per eV per atom."]}, "run_times": {"this_property": ["Our DFT code, r²SCAN single point with Bader charges (12 atoms, 384 k-points, spin-polarised): 13 min on 16 vCPUs (Intel Xeon)."]}}